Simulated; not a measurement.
{"formula": "MgIr2Cu", "space_group": "C2/m", "property": "Bader charges", "method": {"name": "r²SCAN, with Bader's analysis of the density", "program": "our DFT code", "known_error": "In our tests on over 100 crystals, our DFT code's and VASP's mean charges of an element differed by 0.01 e in the median, and by about 0.3 e at most, in perchlorates, where our DFT code's match a calculation with all the electrons."}, "notes": ["A Bader charge is not an oxidation state: in a salt it's usually smaller, and in an alloy it also counts how the atoms share the space.", "Our own script averages the atoms' charges, and gives any maximum of the density on a bond between two like atoms of a non-metal or metalloid to those atoms.", "Electrons between the atoms, as in an electride, count as an atom's unless the density has a maximum there.", "The values leave out spin–orbit coupling."], "caution": "The crystal's structure or ground state is in some doubt; see the notes after the results.", "structure": {"cell": {"a": 8.756, "b": 2.744, "c": 4.765, "beta": 100.75}, "sites": [["Mg", "2a", 0, 0, 0], ["Ir", "4i", 0.2452, 0, 0.7361], ["Cu", "2d", 0, 0.5, 0.5]], "relaxed_in": "r²SCAN", "starting_structure": "a calculated one from the Alexandria database"}, "values": {"mean_charges_e": {"Mg": 1.6, "Ir": -0.82, "Cu": 0.03}, "mean_basin_volumes_Å3": {"Mg": 5.1, "Ir": 19.3, "Cu": 12.5}}, "ground_state": {"method": "r²SCAN", "program": "our DFT code", "energy_above_hull_meV_per_atom": 122, "magnetic_order": "none"}, "notes_on_the_results": {"notes": ["The remaining notes are on the crystal's structure and ground state.", "Spin–orbit coupling takes the ground state's density of states at the Fermi level from 0.74 to 0.50 per eV per atom. So large a change may come from a sharp peak, and is then unreliable."]}, "run_times": {"this_property": ["Our DFT code, r²SCAN single point with Bader charges (4 atoms, 3,960 k-points): 19 s on 16 vCPUs (Intel Xeon)."]}}